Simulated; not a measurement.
{"material": "amorphous SiO₂/largely crystalline HfO₂ with an oxide layer of 75% Ta and 25% Dy", "family": "dipole layers between amorphous silica and largely crystalline hafnia", "design": {"dopant": "Dy", "codopant": "Ta", "share": 75}, "added_cations_1e14_per_cm2": {"Dy": 1.81, "Ta": 5.44}, "method": "Learned potentials made this structure. NEP89 quenched the two films, and PET-MAD relaxed them, and then, with every mass set to 25 u, melted the middle of the stack at 5000 K, held it at 3200 K for 4.5 ps, cooled it to 1400 K in 9 ps and then to 100 K, and relaxed it. r²SCAN in our DFT code at 500 eV (PAW, Γ point, dipole correction) then relaxed it for up to 12 steps, towards 0.12 eV/Å. Atoms tagged 0 stayed where the potentials put them, and those tagged 2 moved as one body. The undoped stacks' and crystalline oxides' values were calculated beforehand in our DFT code, with the same PAW files. A threshold shift is the vacuum step of a blank, which is the same stack with a layer of HfO₂, less this stack's. The learned potential is poor for open 4f shells, so it melted Y in place of Dy, and only the DFT relaxation tells the two apart. There Dy is trivalent, with its 4f electrons held in the core, so their levels are left out of the gap.", "check_against_measurements": "This method missed its check: for six elements, differences between mean shifts were 0.32 V off, where 0.25 was allowed and predicting no change gives 0.44. That supports a large change's direction, and not its size. The other quantities are unchecked. Measured with Dy alone, in other stacks: about −0.25 V from a 1 nm cap, of which an unknown share reached the interface (Van Elshocht et al., Journal of Vacuum Science and Technology B 27, 209, 2009).", "limits": "There is no silicon channel, gate metal or fixed charge, and the layer was put at the interface by hand. The potentials have no explicit long-range electrostatics. PET-MAD's energies favour large dipoles more than r²SCAN's do, so it probably exaggerates differences between layers. The slab's free faces can set its gap. The melt's height is fixed by an assumed volume for each oxide, which the added thickness mostly repeats.", "note": "This is one small glass. Its step scatters from glass to glass by 0.6 to 1.2 V, depending on the layer, so only the mean of many is a prediction. A state's shares are as our DFT code divides it among the atoms, and another division would give other shares.", "caution": "Some of these results are doubtful; see the notes after them.", "zero_of_the_shifts": "The blank only adds HfO₂ to HfO₂, which should shift nothing, yet its vacuum step lies 0.26 ± 0.05 V from that of the stack with no layer, for an unknown cause. So the zero of these shifts is unsure by about that much, and those from the blank were mostly more negative than the measured ones. This layer's mean shift is negative from the blank and positive from the stack with no layer, so the calculation doesn't show which way it moves a threshold.", "threshold_shift_of_all_cells_V": {"mean": -0.129, "standard_error": 0.079, "cells": 127, "mean_from_the_stack_with_no_layer": 0.136}, "r2SCAN": {"vacuum_step_hafnia_less_silica_eV": -2.049, "slab_gap_eV": 4.202, "highest_filled_state_shares": {"O": 0.95, "Si": 0.01, "Hf": 0.0, "Ta": 0.02, "Dy": 0.0}, "lowest_empty_state_shares": {"O": 0.41, "Si": 0.0, "Hf": 0.57, "Ta": 0.02, "Dy": 0.0}, "threshold_shift_V": 1.502, "largest_force_left_eV_per_angstrom": 0.101, "dopants": {"Dy": {"effective_coordination_number": 6.32, "oxygen_bond_angstrom": 2.336, "share_of_its_oxygens_on_Si": 0.08, "share_of_its_oxygens_on_Hf": 0.42}, "Ta": {"effective_coordination_number": 4.59, "oxygen_bond_angstrom": 1.91, "share_of_its_oxygens_on_Si": 0.25, "share_of_its_oxygens_on_Hf": 0.33}}, "Si_O_Si_bridges": 45, "oxygens_on_one_Si": 6, "O_O_bonds": 0}, "structure_from_the_learned_potentials": {"cell_angstrom": [10.5, 10.5, 30.0], "elements": "O O Si Si O O O O O Si O O O Si Si Si O O Si O Si O O Si O Si O Si O O O O O O O Si Si O Si O Si Si Si O O O Si Si O Si O O O O Si O O Si O O O O O O Si O O O O O Si O Hf O O O O Hf Hf Hf O O O O O Hf O Hf O Hf O O O O Hf Hf O O Hf O O O Hf Hf Hf O O O O Hf O O Hf O O Hf Hf O O O O O O O O Hf O Hf O O O O Hf O O O Hf Hf O Hf O O Hf O O Ta Ta O O Ta Ta O Dy O O O O O O O O O Dy O O O O Ta O Ta", "tags": "01011100010100111110101100111011011000000010000101000001101110110101001122121222111121212111222212121112122211222112112212211112111212212221121211111111111111111111111111", "positions_angstrom": [[4.548, 9.423, 6.403], [9.835, 3.526, 9.459], [1.286, 8.733, 9.012], [0.694, 2.689, 9.78], [3.364, 1.907, 13.164], [3.561, 0.895, 10.762], [8.358, 1.677, 8.574], [8.595, 7.397, 7.867], [8.01, 4.345, 7.679], [4.56, 6.612, 10.369], [7.079, 8.586, 5.914], [0.664, 1.742, 11.08], [4.397, 6.359, 8.79], [4.321, 5.8, 7.294], [5.526, 8.867, 12.036], [3.344, 0.529, 12.349], [8.836, 8.833, 9.96], [7.834, 5.663, 12.716], [9.081, 6.458, 12.075], [0.946, 1.65, 8.556], [9.362, 7.43, 9.308], [2.76, 8.645, 8.325], [5.937, 1.439, 9.811], [2.923, 4.318, 10.954], [8.089, 6.135, 5.687], [7.242, 4.876, 6.334], [6.937, 9.628, 11.647], [4.394, 1.979, 9.899], [4.496, 9.927, 12.71], [6.336, 0.711, 5.432], [4.762, 8.189, 10.736], [3.21, 5.913, 10.94], [6.229, 2.314, 7.471], [5.348, 10.25, 16.582], [2.293, 4.059, 12.397], [0.662, 1.818, 6.945], [0.393, 9.435, 6.338], [3.767, 2.085, 8.405], [6.037, 2.273, 5.873], [2.039, 2.406, 6.369], [8.977, 3.139, 8.142], [6.831, 1.205, 8.471], [0.668, 0.159, 11.466], [0.237, 0.528, 6.039], [6.647, 10.227, 7.85], [4.456, 2.57, 5.732], [3.451, 2.866, 6.988], [8.52, 9.263, 11.498], [1.895, 8.942, 5.896], [0.437, 6.106, 14.361], [9.952, 2.892, 6.86], [6.951, 3.549, 5.362], [3.434, 4.455, 7.27], [9.718, 8.455, 5.744], [8.378, 7.651, 6.279], [4.268, 3.44, 10.616], [1.825, 3.832, 9.87], [3.227, 8.516, 6.751], [9.619, 10.392, 11.895], [10.476, 6.046, 12.799], [1.825, 10.449, 12.585], [3.613, 6.975, 6.423], [5.904, 7.606, 13.01], [5.797, 5.847, 11.102], [6.135, 9.835, 6.353], [9.032, 6.299, 10.446], [0.512, 7.299, 9.189], [8.846, 8.012, 12.458], [0.296, 9.447, 7.951], [5.799, 5.492, 6.728], [6.251, 6.035, 12.664], [1.191, 9.612, 10.338], [1.467, 0.097, 23.109], [5.302, 8.851, 22.629], [6.776, 5.417, 19.036], [0.099, 0.101, 24.581], [1.17, 7.157, 21.004], [9.304, 1.847, 24.209], [1.466, 7.097, 23.107], [9.304, 8.845, 24.211], [1.846, 5.354, 14.668], [0.349, 3.225, 14.286], [6.414, 0.134, 21.035], [4.166, 7.51, 16.037], [5.347, 7.1, 24.588], [7.739, 7.315, 18.736], [8.159, 0.097, 24.637], [5.254, 5.361, 20.45], [2.579, 1.847, 22.825], [10.299, 5.345, 20.59], [3.962, 3.733, 20.65], [0.938, 1.486, 18.883], [0.1, 7.1, 24.582], [8.159, 3.598, 24.636], [4.051, 8.846, 24.212], [6.716, 7.097, 23.114], [3.677, 5.372, 18.668], [0.052, 5.353, 22.624], [2.476, 10.497, 19.339], [7.827, 1.847, 22.825], [3.947, 10.483, 20.721], [9.189, 6.965, 20.304], [7.524, 3.458, 18.815], [1.467, 3.597, 23.108], [5.047, 8.734, 20.587], [8.158, 7.096, 24.638], [5.347, 0.099, 24.586], [7.828, 5.348, 22.824], [6.243, 1.754, 18.91], [5.007, 1.9, 20.536], [7.83, 8.846, 22.825], [5.348, 3.599, 24.588], [4.051, 5.346, 24.214], [8.596, 4.011, 17.243], [1.15, 3.446, 20.906], [4.052, 1.846, 24.214], [7.644, 0.165, 19.462], [6.452, 7.158, 20.943], [0.052, 8.851, 22.625], [5.301, 5.352, 22.63], [6.312, 8.979, 19.005], [0.099, 3.598, 24.58], [2.906, 3.598, 24.636], [9.411, 7.182, 17.493], [2.648, 0.173, 17.348], [10.195, 1.866, 20.452], [6.442, 3.548, 20.878], [6.716, 0.096, 23.114], [9.123, 0.154, 20.907], [9.117, 3.796, 20.21], [5.79, 3.603, 16.827], [2.907, 0.097, 24.636], [2.38, 7.021, 19.319], [0.052, 1.852, 22.623], [2.58, 8.847, 22.821], [1.155, 0.048, 20.963], [9.303, 5.347, 24.21], [6.715, 3.598, 23.114], [5.3, 1.852, 22.63], [2.446, 3.654, 19.223], [2.106, 1.573, 15.302], [2.906, 7.097, 24.635], [10.227, 8.87, 20.517], [2.579, 5.347, 22.823], [3.784, 8.645, 18.776], [1.054, 1.266, 16.824], [2.24, 3.222, 14.078], [5.546, 5.042, 13.719], [5.503, 1.819, 14.764], [9.332, 3.606, 15.531], [5.127, 8.563, 17.189], [3.554, 1.84, 19.082], [4.216, 1.643, 16.635], [8.754, 1.744, 18.957], [0.474, 7.628, 14.993], [0.216, 9.97, 16.672], [1.153, 5.329, 19.154], [6.683, 7.516, 17.043], [8.819, 9.106, 19.007], [7.784, 3.381, 14.55], [1.112, 8.778, 18.99], [2.092, 3.152, 17.302], [3.29, 5.581, 16.338], [9.885, 1.933, 16.309], [1.85, 7.03, 17.279], [9.784, 5.422, 15.266], [3.765, 3.72, 15.187], [5.902, 3.539, 14.962], [3.92, 6.997, 20.699], [0.348, 8.098, 16.823]]}, "structure_after_r2SCAN": {"cell_angstrom": [10.5, 10.5, 30.0], "elements": "O O Si Si O O O O O Si O O O Si Si Si O O Si O Si O O Si O Si O Si O O O O O O O Si Si O Si O Si Si Si O O O Si Si O Si O O O O Si O O Si O O O O O O Si O O O O O Si O Hf O O O O Hf Hf Hf O O O O O Hf O Hf O Hf O O O O Hf Hf O O Hf O O O Hf Hf Hf O O O O Hf O O Hf O O Hf Hf O O O O O O O O Hf O Hf O O O O Hf O O O Hf Hf O Hf O O Hf O O Ta Ta O O Ta Ta O Dy O O O O O O O O O Dy O O O O Ta O Ta", "tags": "01011100010100111110101100111011011000000010000101000001101110110101001122121222111121212111222212121112122211222112112212211112111212212221121211111111111111111111111111", "positions_angstrom": [[4.548, 9.423, 6.403], [9.833, 3.513, 9.465], [1.286, 8.733, 9.012], [0.686, 2.672, 9.789], [3.354, 1.734, 13.158], [3.576, 0.763, 10.741], [8.358, 1.677, 8.574], [8.595, 7.397, 7.867], [8.01, 4.345, 7.679], [4.618, 6.514, 10.368], [7.079, 8.586, 5.914], [0.662, 1.713, 11.088], [4.397, 6.359, 8.79], [4.321, 5.8, 7.294], [5.542, 8.715, 12.083], [3.34, 0.37, 12.318], [8.798, 8.764, 10.002], [7.936, 5.595, 12.71], [9.206, 6.397, 12.131], [0.946, 1.65, 8.556], [9.366, 7.391, 9.323], [2.76, 8.645, 8.325], [5.936, 1.41, 9.811], [2.924, 4.232, 11.009], [8.089, 6.135, 5.687], [7.242, 4.876, 6.334], [6.953, 9.491, 11.76], [4.378, 1.899, 9.901], [4.47, 9.761, 12.725], [6.336, 0.711, 5.432], [4.806, 8.083, 10.757], [3.296, 5.807, 10.997], [6.229, 2.314, 7.471], [5.55, 9.908, 16.751], [2.252, 3.96, 12.439], [0.662, 1.818, 6.945], [0.393, 9.435, 6.338], [3.767, 2.085, 8.405], [6.037, 2.273, 5.873], [2.039, 2.406, 6.369], [8.977, 3.139, 8.142], [6.831, 1.205, 8.471], [0.641, 0.129, 11.468], [0.237, 0.528, 6.039], [6.647, 10.227, 7.85], [4.456, 2.57, 5.732], [3.451, 2.866, 6.988], [8.539, 9.182, 11.55], [1.895, 8.942, 5.896], [0.485, 5.885, 14.535], [9.952, 2.892, 6.86], [6.951, 3.549, 5.362], [3.434, 4.455, 7.27], [9.718, 8.455, 5.744], [8.378, 7.651, 6.279], [4.243, 3.32, 10.691], [1.824, 3.805, 9.906], [3.227, 8.516, 6.751], [9.594, 10.368, 11.898], [10.548, 5.956, 12.958], [1.799, 10.352, 12.573], [3.613, 6.975, 6.423], [5.909, 7.414, 13.017], [5.906, 5.751, 11.019], [6.135, 9.835, 6.353], [9.144, 6.256, 10.496], [0.512, 7.299, 9.189], [8.982, 7.957, 12.501], [0.296, 9.447, 7.951], [5.799, 5.492, 6.728], [6.345, 5.877, 12.594], [1.164, 9.608, 10.329], [1.772, -0.238, 23.329], [5.607, 8.516, 22.85], [7.081, 5.098, 19.28], [0.404, -0.234, 24.802], [1.501, 6.822, 21.202], [9.609, 1.512, 24.429], [1.772, 6.762, 23.328], [9.609, 8.51, 24.432], [1.841, 5.058, 14.888], [0.345, 2.956, 14.39], [6.749, -0.189, 21.235], [4.509, 7.029, 16.382], [5.652, 6.765, 24.808], [8.073, 6.971, 18.892], [8.464, -0.238, 24.857], [5.541, 5.049, 20.659], [2.884, 1.512, 23.045], [10.673, 5.039, 20.807], [4.3, 3.371, 20.877], [1.339, 1.321, 19.083], [0.405, 6.765, 24.802], [8.464, 3.263, 24.856], [4.357, 8.511, 24.433], [7.021, 6.762, 23.334], [4.009, 5.054, 18.955], [0.357, 5.018, 22.844], [2.82, 10.198, 19.509], [8.132, 1.512, 23.046], [4.268, 10.157, 20.921], [9.523, 6.626, 20.505], [7.941, 3.147, 19.19], [1.772, 3.262, 23.328], [5.371, 8.408, 20.796], [8.464, 6.761, 24.858], [5.653, -0.236, 24.806], [8.133, 5.013, 23.045], [6.63, 1.495, 19.118], [5.36, 1.561, 20.736], [8.135, 8.512, 23.046], [5.653, 3.264, 24.808], [4.356, 5.012, 24.434], [8.685, 3.726, 17.455], [1.494, 3.126, 21.155], [4.357, 1.511, 24.435], [7.999, -0.162, 19.675], [6.753, 6.833, 21.181], [0.358, 8.517, 22.845], [5.606, 5.017, 22.85], [6.628, 8.64, 19.204], [0.404, 3.264, 24.8], [3.212, 3.263, 24.856], [9.78, 6.836, 17.725], [2.905, -0.093, 17.516], [10.582, 1.512, 20.692], [6.78, 3.225, 21.127], [7.022, -0.239, 23.334], [9.456, -0.202, 21.127], [9.49, 3.47, 20.504], [5.575, 3.592, 16.694], [3.212, -0.238, 24.856], [2.718, 6.688, 19.497], [0.357, 1.517, 22.843], [2.886, 8.513, 23.042], [1.48, -0.24, 21.14], [9.608, 5.012, 24.43], [7.02, 3.263, 23.334], [5.606, 1.518, 22.85], [2.8, 3.295, 19.453], [2.269, 1.406, 15.469], [3.211, 6.762, 24.855], [10.544, 8.521, 20.72], [2.884, 5.013, 23.044], [4.094, 8.342, 18.98], [1.297, 1.004, 17.0], [2.24, 3.031, 14.071], [5.694, 4.766, 13.554], [5.523, 1.579, 14.841], [9.398, 3.381, 15.694], [5.454, 8.218, 17.388], [3.937, 1.495, 19.266], [4.432, 1.359, 16.739], [9.149, 1.413, 19.219], [0.633, 7.373, 15.235], [0.469, 9.739, 16.883], [1.492, 4.977, 19.344], [7.09, 7.276, 17.204], [9.145, 8.767, 19.215], [7.837, 3.086, 14.768], [1.42, 8.477, 19.189], [2.637, 2.953, 17.471], [3.498, 5.067, 16.571], [10.188, 1.834, 16.594], [2.147, 6.735, 17.471], [9.767, 5.199, 15.373], [3.824, 3.616, 14.941], [5.898, 3.335, 14.887], [4.226, 6.696, 20.922], [0.66, 7.837, 17.062]]}, "notes_on_the_results": {"known_limit": "Where our DFT code holds a lanthanide's 4f shell in the core, it uses pslibrary's PAW files with an added f projector. That projector was set by agreement with VASP, so a repeat in VASP isn't wholly independent. "}, "run_times": ["melt and quench of 2 cells with the learned potential PET-MAD, 64 runs (170 atoms): 2,599 to 6,915 s each on 4 vCPUs (AMD EPYC, Intel Xeon).", "r²SCAN relaxation in our DFT code, 128 runs (170 atoms): 125 to 1,267 s each on 16 vCPUs (AMD EPYC, Intel Xeon).", "HSE06 single point in our DFT code, 4 runs (170 atoms): 543 to 1,200 s each on 16 vCPUs (AMD EPYC, Intel Xeon)."]}